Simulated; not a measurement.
{"formula": "Y2CrO6", "space_group": "I-42m", "property": "large polarons", "method": {"name": "r²SCAN, by Fröhlich's model and Feynman's solution of it, from the band masses, the Born charges and the vibrations at Γ", "program": "dft", "known_error": "In our tests on six simple semiconductors and halides, the electrons' coupling lay within 20% of the value that follows from measurements in five (listed by Devreese, arXiv:cond-mat/0004497) and was half of it in CuCl (whose measured phonon we took from memory), and holes, edges of d or f bands and compounds of Pb, Bi or Po weren't tested."}, "notes": ["Masses are in electron masses, at the polar phonons' energy from each band edge, and α is the Fröhlich coupling. The model leaves out short-range forces, which can trap a carrier whatever its α.", "Here k is in the reciprocal vectors of the cell that is given.", "The remaining notes are on the crystal's structure and ground state.", "In a chromate or an alkali metal's vanadate, the gap in r²SCAN can be too wide, as four were by 15 to 23% in our tests."], "caution": "The crystal's structure or ground state is in some doubt; see the notes after the results.", "values": {"electron_frohlich_coupling": 3.47, "electron_polaron_binding_meV": 212, "electron_polaron_mass_m_e": 4.0, "hole_frohlich_coupling": 5.09, "hole_polaron_binding_meV": 322, "hole_polaron_mass_m_e": null, "mean_longitudinal_polar_phonon_meV": 58}, "structure": {"cell": {"a": 4.058, "c": 14.784}, "sites": [["Y", "4e", 0, 0, 0.3192], ["Cr", "2a", 0, 0, 0], ["O", "4d", 0, 0.5, 0.25], ["O", "8i", 0.2285, 0.2285, 0.0661]], "relaxed_in": "r²SCAN", "starting_structure": "a calculated one, made by putting other elements into a structure from the Materials Project or the Crystallography Open Database and relaxing it with the learned potential PET-OMat"}, "ground_state": {"method": "r²SCAN", "program": "dft", "energy_above_hull_meV_per_atom": 8, "magnetic_order": "none"}, "notes_on_the_results": {"notes": ["ε∞ is 4.05 and ε₀ is 12.5, and 1/ε∞ − 1/ε₀, as a mean over directions, is 0.166. The longitudinal polar modes that screen most lie between 24 and 126 meV. One mean stands for them only roughly.", "Electrons, at Γ: the conductivity mass is 1.8, and α uses ⟨√m⟩² = 1.7. Summed over the polar modes, α is 3.47, and with a mean phonon of 58 meV the length √(ħ/2mω) is 6.2 Å. The polaron is bound by 212 meV, and its mass is 4.0.", "Holes, at the zone-boundary point k = (0.5, 0.5, 0): the conductivity mass is 3.1, and α uses ⟨√m⟩² = 3.7. Summed over the polar modes, α is 5.09, and with a mean phonon of 59 meV the length √(ħ/2mω) is 4.2 Å. The polaron is bound by 322 meV, and its mass is 23. With the band's anisotropy, the coupling adds to the polaron's mass, to first order, as α = 6.75 would in a round band. By direction and band, the masses run from about 1.8 to 26 or more, so one mass stands for them only roughly. The polaron's mass counts as no value, since at so strong a coupling it rises steeply with any error in α, and the carrier may trap itself.", "Each band within 0.12 eV of an edge is calculated out to 0.4 Å⁻¹ from it, and interpolated smoothly between the calculated directions. The conductivity mass is from the carriers' mean squared speed in those bands, by Boltzmann's weights. Their kT is set to two fifths of the phonons' energy, so that a parabolic band's current would be carried at that energy.", "For the coupling and the range of masses, a band is taken as a parabola in each direction, which understates α and the polaron's mass where it flattens further out. Where it doesn't reach the phonons' energy, the parabola is fitted where it comes nearest to that, and is rough. In the coupling, a split-off band counts by its Boltzmann factor at 300 K, or is left out if it's over 0.04 eV away and flat in some direction. A polaron's mass is the conductivity mass times the factor that Feynman's whole solution gives for the ellipsoid that best fits its band.", "The remaining notes are on the crystal's structure and ground state.", "The crystal lies 8 meV per atom above another structure of this formula, one built by analogy with a form of La₂CrO₆, in space group C2/c."]}, "run_times": {"this_property": ["r²SCAN DFPT Γ-point phonons, permittivity and Born charges with their ground state (9 atoms, 147 k-points, further k-points of its own for the field's response): 13 s on 16 vCPUs (AMD EPYC).", "r²SCAN single point with band energies, 3 runs (9 atoms, 72 k-points): from 5 s (bands at 11 k-points) to 6 s (bands at 42 k-points) on 4 vCPUs (AMD EPYC), summing to 17 s.", "Together these used 4.6 vCPU-minutes."]}}